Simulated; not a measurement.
{"material": "amorphous Be₀.₅Hf₀.₅O₁.₂₉N₀.₁₄ on 4H-SiC", "family": "amorphous insulators on GaN and silicon carbide", "design": {"channel": "4H-SiC", "host": "Be", "guest": "Hf", "share": 0.5, "nitrogen": 0.1}, "what": "one periodic stack of amorphous Be₀.₅Hf₀.₅O₁.₂₉N₀.₁₄ and 4H-SiC(0001), with two interfaces", "formula": "Be23Hf23C120H24N8O69Si120", "method": "Quenched from the melt with the learned potential PET-MAD, and partly relaxed in r²SCAN with the channel's inner planes held. The barriers use this stack's line-up, HSE06 edges for the channel, and dielectric-dependent PBE0 edges for the vibrating glass. The channel is two mirrored halves, whose backs are capped with hydrogen and face each other across a gap.", "check_against_measurements": {"summary": "Barriers for holes were compared with 18 photoemission values from three groups, mostly of simple oxides on GaN. A change of insulator within one group's values was 0.63 eV off, against 1.03 eV for predicting no change, but among the metal oxides alone it was hardly better than predicting no change. Barriers for electrons failed the same check (1.6 eV off, no better than no change), and oxynitrides, the interface's own dipole and the other properties are unchecked.", "properties": {"barrier for holes": {"bar": "missed, with an error in a change of 0.63 eV, where 0.5 was allowed and predicting no change gives 1.03", "least_change_taken_as_resolved": "0.65 eV"}}, "failed": {"barrier for electrons": "an error in a change of 1.63 eV, against a bar of 0.50 and 1.60 for predicting no change"}}, "known_limit": "Against 12 measured cases on GaN and SiC, ten of this method's conduction edges were within about 0.8 eV, as often high as low. MgO's was about 3 eV too low, and that of an oxide of Al and Ti 1.5 eV too high. So a change in the barrier for electrons between insulators was no better than predicting none.", "caveats": ["By our own rule, a cell is partly crystallised if its cations' strongest Bragg peak is over half a perfect crystal's. Glassy ones have 0.15 to 0.4 of it, and some lie between.", "The hybrid's gaps of these glasses can miss those of real films by about 2 eV either way. Silica's is 9.9 eV against a measured 8.9 (Afanas'ev and Stesmans, 2000), and MgO's barriers on GaN are 2.3 eV for holes and 0.1 for electrons, against a measured 1.2 and 2.8 (Supardan and colleagues, 2019)."], "against_photoemission": "This very pair wasn't compared. In the check's Al₂Hf₂O₇ on 4H-SiC, the insulator's conduction edge over the channel's valence edge is 0.24 eV below one group's measured value, and the barrier for holes is 1.01 eV above one group's measured value. In the check's HfO₂ on 4H-SiC, the insulator's conduction edge over the channel's valence edge is 0.23 eV above one group's measured value, and the barrier for holes is 0.57 eV above one group's measured value. Nitrogen moves the valence edge, and this design may miss by another amount.", "quench_ps": 13.8, "partly_crystallised": false, "strongest_bragg_peak_of_the_cations": 0.184, "barriers_ev": {"electrons": 1.304, "holes": 1.305}, "r2scan_gap_at_one_k_point_ev": 2.755, "largest_force_left_ev_angstrom": 0.056, "structure_from_learned_potential": {"lattice_angstrom": [[9.228, 5.328, 0.0], [-9.228, 5.328, 0.0], [0.0, 0.0, 43.408]], "sites_fractional": [["Si", 0.0056, 0.5037, 0.6317], ["Si", 0.1613, 0.836, 0.6326], ["Si", 0.0001, 0.0013, 0.6294], ["Si", 0.169, 0.3373, 0.6315], ["Si", 0.3364, 0.6717, 0.6292], ["Si", 0.3348, 0.171, 0.6308], ["Si", 0.5009, 0.5065, 0.6329], ["Si", 0.6676, 0.8375, 0.63], ["Si", 0.5016, 0.0064, 0.6325], ["Si", 0.6709, 0.3375, 0.6315], ["Si", 0.8321, 0.6688, 0.6298], ["Si", 0.8331, 0.1678, 0.6331], ["C", 0.168, 0.6714, 0.6169], ["C", 0.3326, 0.002, 0.6179], ["C", 0.1677, 0.1704, 0.6167], ["C", 0.334, 0.5023, 0.6166], ["C", 0.5021, 0.8397, 0.6166], ["C", 0.5028, 0.3382, 0.618], ["C", 0.6656, 0.669, 0.6165], ["C", 0.8344, 0.0035, 0.6167], ["C", 0.6685, 0.1702, 0.6173], ["C", 0.8369, 0.5029, 0.6174], ["C", 0.998, 0.8344, 0.6156], ["C", 0.0005, 0.3341, 0.6178], ["Si", 0.1665, 0.6675, 0.5734], ["Si", 0.3332, 0.0, 0.5739], ["Si", 0.1669, 0.1675, 0.5731], ["Si", 0.3333, 0.5, 0.5732], ["Si", 0.5004, 0.8349, 0.5731], ["Si", 0.5005, 0.3342, 0.5738], ["Si", 0.6662, 0.6669, 0.5731], ["Si", 0.8334, 0.0007, 0.5732], ["Si", 0.667, 0.1672, 0.5737], ["Si", 0.8341, 0.5002, 0.5734], ["Si", 0.9998, 0.8333, 0.5728], ["Si", 0.9999, 0.3332, 0.5738], ["C", 0.1667, 0.5, 0.5589], ["C", 0.3333, 0.8333, 0.5589], ["C", 0.1667, 1.0, 0.5589], ["C", 0.3333, 0.3333, 0.5589], ["C", 0.5, 0.6667, 0.5589], ["C", 0.5, 0.1667, 0.5589], ["C", 0.6667, 0.5, 0.5589], ["C", 0.8333, 0.8333, 0.5589], ["C", 0.6667, 1.0, 0.5589], ["C", 0.8333, 0.3333, 0.5589], ["C", 0.0, 0.6667, 0.5589], ["C", 0.0, 0.1667, 0.5589], ["Si", 0.1667, 0.5, 0.5153], ["Si", 0.3333, 0.8333, 0.5153], ["Si", 0.1667, 1.0, 0.5153], ["Si", 0.3333, 0.3333, 0.5153], ["Si", 0.5, 0.6667, 0.5153], ["Si", 0.5, 0.1667, 0.5153], ["Si", 0.6667, 0.5, 0.5153], ["Si", 0.8333, 0.8333, 0.5153], ["Si", 0.6667, 1.0, 0.5153], ["Si", 0.8333, 0.3333, 0.5153], ["Si", 0.0, 0.6667, 0.5153], ["Si", 0.0, 0.1667, 0.5153], ["C", 0.1667, 0.6667, 0.5008], ["C", 0.3333, 0.0, 0.5008], ["C", 0.1667, 0.1667, 0.5008], ["C", 0.3333, 0.5, 0.5008], ["C", 0.5, 0.8333, 0.5008], ["C", 0.5, 0.3333, 0.5008], ["C", 0.6667, 0.6667, 0.5008], ["C", 0.8333, 0.0, 0.5008], ["C", 0.6667, 0.1667, 0.5008], ["C", 0.8333, 0.5, 0.5008], ["C", 0.0, 0.8333, 0.5008], ["C", 0.0, 0.3333, 0.5008], ["Si", 0.1667, 0.6667, 0.4573], ["Si", 0.3333, 0.0, 0.4573], ["Si", 0.1667, 0.1667, 0.4573], ["Si", 0.3333, 0.5, 0.4573], ["Si", 0.5, 0.8333, 0.4573], ["Si", 0.5, 0.3333, 0.4573], ["Si", 0.6667, 0.6667, 0.4573], ["Si", 0.8333, 0.0, 0.4573], ["Si", 0.6667, 0.1667, 0.4573], ["Si", 0.8333, 0.5, 0.4573], ["Si", 0.0, 0.8333, 0.4573], ["Si", 0.0, 0.3333, 0.4573], ["C", 1.0, 0.5, 0.4429], ["C", 0.1667, 0.8333, 0.4429], ["C", 0.0, 0.0, 0.4429], ["C", 0.1667, 0.3333, 0.4429], ["C", 0.3333, 0.6667, 0.4429], ["C", 0.3333, 0.1667, 0.4429], ["C", 0.5, 0.5, 0.4429], ["C", 0.6667, 0.8333, 0.4429], ["C", 0.5, 1.0, 0.4429], ["C", 0.6667, 0.3333, 0.4429], ["C", 0.8333, 0.6667, 0.4429], ["C", 0.8333, 0.1667, 0.4429], ["Si", 1.0, 0.5, 0.3993], ["Si", 0.1667, 0.8333, 0.3993], ["Si", 0.0, 0.0, 0.3993], ["Si", 0.1667, 0.3333, 0.3993], ["Si", 0.3333, 0.6667, 0.3993], ["Si", 0.3333, 0.1667, 0.3993], ["Si", 0.5, 0.5, 0.3993], ["Si", 0.6667, 0.8333, 0.3993], ["Si", 0.5, 1.0, 0.3993], ["Si", 0.6667, 0.3333, 0.3993], ["Si", 0.8333, 0.6667, 0.3993], ["Si", 0.8333, 0.1667, 0.3993], ["C", 0.1667, 0.6667, 0.3848], ["C", 0.3333, 0.0, 0.3848], ["C", 0.1667, 0.1667, 0.3848], ["C", 0.3333, 0.5, 0.3848], ["C", 0.5, 0.8333, 0.3848], ["C", 0.5, 0.3333, 0.3848], ["C", 0.6667, 0.6667, 0.3848], ["C", 0.8333, 0.0, 0.3848], ["C", 0.6667, 0.1667, 0.3848], ["C", 0.8333, 0.5, 0.3848], ["C", 0.0, 0.8333, 0.3848], ["C", 0.0, 0.3333, 0.3848], ["H", 0.1667, 0.6667, 0.3601], ["H", 0.3333, 0.0, 0.3601], ["H", 0.1667, 0.1667, 0.3601], ["H", 0.3333, 0.5, 0.3601], ["H", 0.5, 0.8333, 0.3601], ["H", 0.5, 0.3333, 0.3601], ["H", 0.6667, 0.6667, 0.3601], ["H", 0.8333, 0.0, 0.3601], ["H", 0.6667, 0.1667, 0.3601], ["H", 0.8333, 0.5, 0.3601], ["H", 0.0, 0.8333, 0.3601], ["H", 0.0, 0.3333, 0.3601], ["Si", 0.0036, 0.5002, 0.9991], ["Si", 0.1653, 0.8355, 0.001], ["Si", 0.9994, 0.9978, 0.0005], ["Si", 0.1666, 0.3319, 0.9995], ["Si", 0.3322, 0.6644, 0.9999], ["Si", 0.3354, 0.1655, 0.0014], ["Si", 0.4964, 0.4935, 0.9991], ["Si", 0.6614, 0.8343, 0.9982], ["Si", 0.494, 0.9965, 0.0006], ["Si", 0.6663, 0.3325, 0.9996], ["Si", 0.8365, 0.6703, 0.9995], ["Si", 0.8332, 0.1682, 0.9993], ["C", 0.1666, 0.6676, 0.0139], ["C", 0.332, 0.999, 0.0158], ["C", 0.1666, 0.1658, 0.0141], ["C", 0.3321, 0.4978, 0.0142], ["C", 0.498, 0.832, 0.0144], ["C", 0.5011, 0.3319, 0.015], ["C", 0.6651, 0.6667, 0.0119], ["C", 0.8314, 0.9992, 0.0132], ["C", 0.6648, 0.1643, 0.0136], ["C", 0.8351, 0.5011, 0.0132], ["C", 0.9991, 0.8334, 0.0155], ["C", 0.0006, 0.3328, 0.0142], ["Si", 0.1664, 0.6666, 0.0578], ["Si", 0.3333, 0.9998, 0.0587], ["Si", 0.1667, 0.1668, 0.058], ["Si", 0.333, 0.4994, 0.0578], ["Si", 0.4998, 0.833, 0.0579], ["Si", 0.5004, 0.3332, 0.0582], ["Si", 0.6663, 0.6669, 0.0571], ["Si", 0.8327, 0.9997, 0.0575], ["Si", 0.6664, 0.1663, 0.0577], ["Si", 0.8338, 0.5004, 0.0575], ["Si", 0.9997, 0.8333, 0.0585], ["Si", 0.0002, 0.3333, 0.0578], ["C", 0.1667, 0.5, 0.0724], ["C", 0.3333, 0.8333, 0.0724], ["C", 0.1667, 1.0, 0.0724], ["C", 0.3333, 0.3333, 0.0724], ["C", 0.5, 0.6667, 0.0724], ["C", 0.5, 0.1667, 0.0724], ["C", 0.6667, 0.5, 0.0724], ["C", 0.8333, 0.8333, 0.0724], ["C", 0.6667, 1.0, 0.0724], ["C", 0.8333, 0.3333, 0.0724], ["C", 0.0, 0.6667, 0.0724], ["C", 0.0, 0.1667, 0.0724], ["Si", 0.1667, 0.5, 0.116], ["Si", 0.3333, 0.8333, 0.116], ["Si", 0.1667, 1.0, 0.116], ["Si", 0.3333, 0.3333, 0.116], ["Si", 0.5, 0.6667, 0.116], ["Si", 0.5, 0.1667, 0.116], ["Si", 0.6667, 0.5, 0.116], ["Si", 0.8333, 0.8333, 0.116], ["Si", 0.6667, 1.0, 0.116], ["Si", 0.8333, 0.3333, 0.116], ["Si", 0.0, 0.6667, 0.116], ["Si", 0.0, 0.1667, 0.116], ["C", 0.1667, 0.6667, 0.1305], ["C", 0.3333, 0.0, 0.1305], ["C", 0.1667, 0.1667, 0.1305], ["C", 0.3333, 0.5, 0.1305], ["C", 0.5, 0.8333, 0.1305], ["C", 0.5, 0.3333, 0.1305], ["C", 0.6667, 0.6667, 0.1305], ["C", 0.8333, 0.0, 0.1305], ["C", 0.6667, 0.1667, 0.1305], ["C", 0.8333, 0.5, 0.1305], ["C", 0.0, 0.8333, 0.1305], ["C", 0.0, 0.3333, 0.1305], ["Si", 0.1667, 0.6667, 0.174], ["Si", 0.3333, 0.0, 0.174], ["Si", 0.1667, 0.1667, 0.174], ["Si", 0.3333, 0.5, 0.174], ["Si", 0.5, 0.8333, 0.174], ["Si", 0.5, 0.3333, 0.174], ["Si", 0.6667, 0.6667, 0.174], ["Si", 0.8333, 0.0, 0.174], ["Si", 0.6667, 0.1667, 0.174], ["Si", 0.8333, 0.5, 0.174], ["Si", 0.0, 0.8333, 0.174], ["Si", 0.0, 0.3333, 0.174], ["C", 1.0, 0.5, 0.1884], ["C", 0.1667, 0.8333, 0.1884], ["C", 0.0, 0.0, 0.1884], ["C", 0.1667, 0.3333, 0.1884], ["C", 0.3333, 0.6667, 0.1884], ["C", 0.3333, 0.1667, 0.1884], ["C", 0.5, 0.5, 0.1884], ["C", 0.6667, 0.8333, 0.1884], ["C", 0.5, 1.0, 0.1884], ["C", 0.6667, 0.3333, 0.1884], ["C", 0.8333, 0.6667, 0.1884], ["C", 0.8333, 0.1667, 0.1884], ["Si", 1.0, 0.5, 0.232], ["Si", 0.1667, 0.8333, 0.232], ["Si", 0.0, 0.0, 0.232], ["Si", 0.1667, 0.3333, 0.232], ["Si", 0.3333, 0.6667, 0.232], ["Si", 0.3333, 0.1667, 0.232], ["Si", 0.5, 0.5, 0.232], ["Si", 0.6667, 0.8333, 0.232], ["Si", 0.5, 1.0, 0.232], ["Si", 0.6667, 0.3333, 0.232], ["Si", 0.8333, 0.6667, 0.232], ["Si", 0.8333, 0.1667, 0.232], ["C", 0.1667, 0.6667, 0.2465], ["C", 0.3333, 0.0, 0.2465], ["C", 0.1667, 0.1667, 0.2465], ["C", 0.3333, 0.5, 0.2465], ["C", 0.5, 0.8333, 0.2465], ["C", 0.5, 0.3333, 0.2465], ["C", 0.6667, 0.6667, 0.2465], ["C", 0.8333, 0.0, 0.2465], ["C", 0.6667, 0.1667, 0.2465], ["C", 0.8333, 0.5, 0.2465], ["C", 0.0, 0.8333, 0.2465], ["C", 0.0, 0.3333, 0.2465], ["H", 0.1667, 0.6667, 0.2712], ["H", 0.3333, 0.0, 0.2712], ["H", 0.1667, 0.1667, 0.2712], ["H", 0.3333, 0.5, 0.2712], ["H", 0.5, 0.8333, 0.2712], ["H", 0.5, 0.3333, 0.2712], ["H", 0.6667, 0.6667, 0.2712], ["H", 0.8333, 0.0, 0.2712], ["H", 0.6667, 0.1667, 0.2712], ["H", 0.8333, 0.5, 0.2712], ["H", 0.0, 0.8333, 0.2712], ["H", 0.0, 0.3333, 0.2712], ["O", 0.8974, 0.855, 0.8472], ["Hf", 0.9349, 0.3261, 0.8632], ["O", 0.0147, 0.4936, 0.9611], ["Hf", 0.1372, 0.1312, 0.7603], ["O", 0.4813, 0.4641, 0.9624], ["O", 0.8332, 0.531, 0.7259], ["N", 0.1608, 0.1643, 0.9094], ["O", 0.0066, 0.9905, 0.6674], ["O", 0.8281, 0.6722, 0.668], ["O", 0.1807, 0.5022, 0.8169], ["Be", 0.9678, 0.817, 0.682], ["O", 0.2995, 0.0032, 0.9141], ["N", 0.5278, 0.9012, 0.9063], ["O", 0.4112, 0.5599, 0.7776], ["O", 0.7441, 0.2553, 0.8907], ["O", 0.3172, 0.1685, 0.6687], ["Hf", 0.5432, 0.5554, 0.8782], ["O", 0.6797, 0.3461, 0.6699], ["O", 0.1079, 0.9807, 0.7939], ["O", 0.3553, 0.2068, 0.7704], ["Hf", 0.194, 0.4699, 0.7671], ["Be", 0.2475, 0.4438, 0.8396], ["Hf", 0.202, 0.5216, 0.9298], ["O", 0.6428, 0.8475, 0.9599], ["Be", 0.7794, 0.6188, 0.9313], ["O", 0.1451, 0.8369, 0.8509], ["Hf", 0.9801, 0.136, 0.9328], ["Be", 0.5539, 0.7016, 0.7814], ["Hf", 0.8307, 0.3706, 0.9318], ["Be", 0.4587, 0.9391, 0.8319], ["Hf", 0.5169, 0.7073, 0.703], ["N", 0.2037, 0.0836, 0.7193], ["Be", 0.1562, 0.0049, 0.9071], ["O", 0.3407, 0.1532, 0.9633], ["Be", 0.3328, 0.4427, 0.6874], ["O", 0.776, 0.1262, 0.7798], ["Be", 0.7266, 0.1313, 0.8134], ["O", 0.3587, 0.9405, 0.8027], ["O", 0.8631, 0.6988, 0.9617], ["O", 0.4, 0.8009, 0.7179], ["O", 0.8891, 0.1073, 0.8575], ["O", 0.5652, 0.8479, 0.7704], ["Hf", 0.6769, 0.5173, 0.7004], ["Hf", 0.9952, 0.6056, 0.7551], ["O", 0.1386, 0.3476, 0.8636], ["O", 0.1975, 0.6652, 0.9038], ["O", 0.6821, 0.6715, 0.9162], ["O", 0.6121, 0.7457, 0.861], ["Be", 0.9733, 0.0215, 0.8533], ["N", 0.8281, 0.1603, 0.6732], ["O", 0.6228, 0.9913, 0.8311], ["O", 0.3444, 0.6791, 0.667], ["O", 0.6739, 0.6686, 0.7932], ["O", 0.0195, 0.8484, 0.9096], ["Be", 0.1153, 0.9077, 0.7228], ["Be", 0.537, 0.9032, 0.9428], ["O", 0.1657, 0.3241, 0.9608], ["Be", 0.7301, 0.5577, 0.7849], ["O", 0.0277, 0.5046, 0.6696], ["O", 0.5121, 0.0266, 0.6703], ["O", 0.6686, 0.8483, 0.668], ["Be", 0.5063, 0.2527, 0.7543], ["Be", 0.8167, 0.8475, 0.7312], ["Hf", 0.6053, 0.2872, 0.8609], ["O", 0.7623, 0.273, 0.8324], ["O", 0.4366, 0.0488, 0.8576], ["Be", 0.1594, 0.0625, 0.6834], ["O", 0.3564, 0.4856, 0.9089], ["Hf", 0.9288, 0.6814, 0.8749], ["O", 0.8191, 0.2666, 0.7267], ["Be", 0.7634, 0.9944, 0.6873], ["Be", 0.7358, 0.9792, 0.7607], ["O", 0.1421, 0.1071, 0.851], ["Be", 0.1626, 0.2245, 0.8751], ["Hf", 0.4307, 0.3936, 0.7978], ["O", 0.9729, 0.4198, 0.7741], ["O", 0.4034, 0.469, 0.8406], ["Hf", 0.6784, 0.9408, 0.873], ["O", 0.9974, 0.9889, 0.9622], ["N", 0.134, 0.829, 0.6719], ["O", 0.1647, 0.8606, 0.9634], ["O", 0.1686, 0.8059, 0.7346], ["O", 0.6698, 0.6782, 0.7242], ["O", 0.7297, 0.9448, 0.721], ["O", 0.7007, 0.517, 0.8579], ["Be", 0.0141, 0.8361, 0.9469], ["O", 0.1779, 0.3446, 0.6705], ["O", 0.675, 0.3342, 0.962], ["Hf", 0.3393, 0.8646, 0.8892], ["O", 0.9989, 0.5476, 0.8542], ["O", 0.8427, 0.1784, 0.9613], ["O", 0.2178, 0.6817, 0.7768], ["O", 0.1057, 0.5295, 0.7242], ["O", 0.4978, 0.3361, 0.896], ["O", 0.4665, 0.979, 0.9626], ["Hf", 0.4002, 0.8863, 0.7598], ["Hf", 0.6344, 0.1773, 0.7019], ["N", 0.8531, 0.5463, 0.9115], ["O", 0.5193, 0.2973, 0.7162], ["Hf", 0.2017, 0.7041, 0.6951], ["O", 0.9497, 0.8396, 0.7172], ["O", 0.3578, 0.7769, 0.8466], ["N", 0.9109, 0.6537, 0.7918], ["O", 0.816, 0.9651, 0.9116], ["O", 0.8701, 0.9387, 0.7649], ["O", 0.3283, 0.6577, 0.9624], ["Hf", 0.2687, 0.0441, 0.8285], ["Be", 0.3221, 0.9979, 0.9498], ["O", 0.5169, 0.0933, 0.7429], ["Hf", 0.1707, 0.6816, 0.8241], ["Hf", 0.0016, 0.3295, 0.7005], ["Be", 0.7112, 0.8194, 0.9295], ["O", 0.9977, 0.3346, 0.9121], ["O", 0.6085, 0.4064, 0.7747], ["Hf", 0.8895, 0.8249, 0.8017], ["Hf", 0.3624, 0.3115, 0.9304], ["Be", 0.8558, 0.2696, 0.7624], ["O", 0.3456, 0.5167, 0.7183], ["Be", 0.3599, 0.1914, 0.7044], ["N", 0.4977, 0.5183, 0.6723], ["O", 0.2055, 0.3037, 0.7897], ["O", 0.4463, 0.2516, 0.8289], ["O", 0.0779, 0.27, 0.7374]]}, "structure_after_r2scan": {"lattice_angstrom": [[9.228, 5.328, 0.0], [-9.228, 5.328, 0.0], [0.0, 0.0, 43.408]], "sites_fractional": [["Si", 0.0048, 0.5012, 0.6318], ["Si", 0.1607, 0.8336, 0.633], ["Si", 0.9996, 0.9993, 0.6296], ["Si", 0.1685, 0.3351, 0.6314], ["Si", 0.336, 0.6695, 0.6294], ["Si", 0.334, 0.169, 0.631], ["Si", 0.5002, 0.5043, 0.6331], ["Si", 0.6669, 0.8351, 0.63], ["Si", 0.5008, 0.0043, 0.6325], ["Si", 0.67, 0.3353, 0.6316], ["Si", 0.8311, 0.6666, 0.6298], ["Si", 0.8317, 0.1651, 0.6332], ["C", 0.1677, 0.6694, 0.6171], ["C", 0.3319, 0.0003, 0.6181], ["C", 0.1672, 0.1685, 0.6168], ["C", 0.3335, 0.5006, 0.6167], ["C", 0.5014, 0.8377, 0.6167], ["C", 0.5021, 0.3362, 0.6181], ["C", 0.6653, 0.6674, 0.6165], ["C", 0.8339, 0.0015, 0.6168], ["C", 0.6677, 0.1684, 0.6173], ["C", 0.8363, 0.5012, 0.6174], ["C", 0.9975, 0.8327, 0.6158], ["C", 0.9998, 0.3321, 0.6178], ["Si", 0.1666, 0.6673, 0.5735], ["Si", 0.333, 0.9996, 0.574], ["Si", 0.1667, 0.1672, 0.5732], ["Si", 0.3333, 0.4997, 0.5733], ["Si", 0.5003, 0.8346, 0.5732], ["Si", 0.5004, 0.3339, 0.5739], ["Si", 0.666, 0.6665, 0.5732], ["Si", 0.8334, 0.0005, 0.5733], ["Si", 0.6669, 0.1669, 0.5737], ["Si", 0.8341, 0.5, 0.5735], ["Si", 0.9996, 0.833, 0.5729], ["Si", 0.9997, 0.3327, 0.5738], ["C", 0.1667, 0.5, 0.5589], ["C", 0.3333, 0.8333, 0.5589], ["C", 0.1667, 1.0, 0.5589], ["C", 0.3333, 0.3333, 0.5589], ["C", 0.5, 0.6667, 0.5589], ["C", 0.5, 0.1667, 0.5589], ["C", 0.6667, 0.5, 0.5589], ["C", 0.8333, 0.8333, 0.5589], ["C", 0.6667, 1.0, 0.5589], ["C", 0.8333, 0.3333, 0.5589], ["C", 0.0, 0.6667, 0.5589], ["C", 0.0, 0.1667, 0.5589], ["Si", 0.1667, 0.5, 0.5153], ["Si", 0.3333, 0.8333, 0.5153], ["Si", 0.1667, 1.0, 0.5153], ["Si", 0.3333, 0.3333, 0.5153], ["Si", 0.5, 0.6667, 0.5153], ["Si", 0.5, 0.1667, 0.5153], ["Si", 0.6667, 0.5, 0.5153], ["Si", 0.8333, 0.8333, 0.5153], ["Si", 0.6667, 1.0, 0.5153], ["Si", 0.8333, 0.3333, 0.5153], ["Si", 0.0, 0.6667, 0.5153], ["Si", 0.0, 0.1667, 0.5153], ["C", 0.1667, 0.6667, 0.5008], ["C", 0.3333, 0.0, 0.5008], ["C", 0.1667, 0.1667, 0.5008], ["C", 0.3333, 0.5, 0.5008], ["C", 0.5, 0.8333, 0.5008], ["C", 0.5, 0.3333, 0.5008], ["C", 0.6667, 0.6667, 0.5008], ["C", 0.8333, 0.0, 0.5008], ["C", 0.6667, 0.1667, 0.5008], ["C", 0.8333, 0.5, 0.5008], ["C", 0.0, 0.8333, 0.5008], ["C", 0.0, 0.3333, 0.5008], ["Si", 0.1667, 0.6667, 0.4573], ["Si", 0.3333, 0.0, 0.4573], ["Si", 0.1667, 0.1667, 0.4573], ["Si", 0.3333, 0.5, 0.4573], ["Si", 0.5, 0.8333, 0.4573], ["Si", 0.5, 0.3333, 0.4573], ["Si", 0.6667, 0.6667, 0.4573], ["Si", 0.8333, 0.0, 0.4573], ["Si", 0.6667, 0.1667, 0.4573], ["Si", 0.8333, 0.5, 0.4573], ["Si", 0.0, 0.8333, 0.4573], ["Si", 0.0, 0.3333, 0.4573], ["C", 1.0, 0.5, 0.4429], ["C", 0.1667, 0.8333, 0.4429], ["C", 0.0, 0.0, 0.4429], ["C", 0.1667, 0.3333, 0.4429], ["C", 0.3333, 0.6667, 0.4429], ["C", 0.3333, 0.1667, 0.4429], ["C", 0.5, 0.5, 0.4429], ["C", 0.6667, 0.8333, 0.4429], ["C", 0.5, 1.0, 0.4429], ["C", 0.6667, 0.3333, 0.4429], ["C", 0.8333, 0.6667, 0.4429], ["C", 0.8333, 0.1667, 0.4429], ["Si", 1.0, 0.5, 0.3993], ["Si", 0.1667, 0.8333, 0.3993], ["Si", 0.0, 0.0, 0.3993], ["Si", 0.1667, 0.3333, 0.3993], ["Si", 0.3333, 0.6667, 0.3993], ["Si", 0.3333, 0.1667, 0.3993], ["Si", 0.5, 0.5, 0.3993], ["Si", 0.6667, 0.8333, 0.3993], ["Si", 0.5, 1.0, 0.3993], ["Si", 0.6667, 0.3333, 0.3993], ["Si", 0.8333, 0.6667, 0.3993], ["Si", 0.8333, 0.1667, 0.3993], ["C", 0.1667, 0.6667, 0.3848], ["C", 0.3333, 0.0, 0.3848], ["C", 0.1667, 0.1667, 0.3848], ["C", 0.3333, 0.5, 0.3848], ["C", 0.5, 0.8333, 0.3848], ["C", 0.5, 0.3333, 0.3848], ["C", 0.6667, 0.6667, 0.3848], ["C", 0.8333, 0.0, 0.3848], ["C", 0.6667, 0.1667, 0.3848], ["C", 0.8333, 0.5, 0.3848], ["C", 0.0, 0.8333, 0.3848], ["C", 0.0, 0.3333, 0.3848], ["H", 0.1667, 0.6667, 0.3601], ["H", 0.3333, 0.0, 0.3601], ["H", 0.1667, 0.1667, 0.3601], ["H", 0.3333, 0.5, 0.3601], ["H", 0.5, 0.8333, 0.3601], ["H", 0.5, 0.3333, 0.3601], ["H", 0.6667, 0.6667, 0.3601], ["H", 0.8333, 0.0, 0.3601], ["H", 0.6667, 0.1667, 0.3601], ["H", 0.8333, 0.5, 0.3601], ["H", 0.0, 0.8333, 0.3601], ["H", 0.0, 0.3333, 0.3601], ["Si", 0.0032, 0.4989, 0.9991], ["Si", 0.1651, 0.8347, 0.0012], ["Si", 0.999, 0.9974, 0.0008], ["Si", 0.1668, 0.331, 0.9996], ["Si", 0.3321, 0.6634, 1.0], ["Si", 0.3353, 0.1644, 0.0015], ["Si", 0.4964, 0.4925, 0.9992], ["Si", 0.6614, 0.8331, 0.9986], ["Si", 0.4942, 0.9955, 0.0008], ["Si", 0.6667, 0.3319, 0.9996], ["Si", 0.8364, 0.6696, 0.9996], ["Si", 0.8333, 0.1667, 0.9995], ["C", 0.1665, 0.6669, 0.0139], ["C", 0.3321, 0.9982, 0.0159], ["C", 0.1668, 0.1651, 0.0142], ["C", 0.3324, 0.4973, 0.0143], ["C", 0.4978, 0.831, 0.0145], ["C", 0.5013, 0.3311, 0.0151], ["C", 0.665, 0.6655, 0.0121], ["C", 0.8312, 0.9982, 0.0136], ["C", 0.6647, 0.1635, 0.0136], ["C", 0.8351, 0.5006, 0.0133], ["C", 0.9989, 0.8327, 0.0156], ["C", 0.0005, 0.332, 0.0143], ["Si", 0.1664, 0.6665, 0.0577], ["Si", 0.3332, 0.9997, 0.0586], ["Si", 0.1667, 0.1666, 0.0579], ["Si", 0.3329, 0.4992, 0.0577], ["Si", 0.4997, 0.8328, 0.0579], ["Si", 0.5004, 0.3329, 0.0581], ["Si", 0.6661, 0.6665, 0.057], ["Si", 0.8326, 0.9995, 0.0575], ["Si", 0.6662, 0.166, 0.0576], ["Si", 0.8339, 0.5003, 0.0574], ["Si", 0.9997, 0.8331, 0.0585], ["Si", 0.0002, 0.3332, 0.0577], ["C", 0.1667, 0.5, 0.0724], ["C", 0.3333, 0.8333, 0.0724], ["C", 0.1667, 1.0, 0.0724], ["C", 0.3333, 0.3333, 0.0724], ["C", 0.5, 0.6667, 0.0724], ["C", 0.5, 0.1667, 0.0724], ["C", 0.6667, 0.5, 0.0724], ["C", 0.8333, 0.8333, 0.0724], ["C", 0.6667, 1.0, 0.0724], ["C", 0.8333, 0.3333, 0.0724], ["C", 0.0, 0.6667, 0.0724], ["C", 0.0, 0.1667, 0.0724], ["Si", 0.1667, 0.5, 0.116], ["Si", 0.3333, 0.8333, 0.116], ["Si", 0.1667, 1.0, 0.116], ["Si", 0.3333, 0.3333, 0.116], ["Si", 0.5, 0.6667, 0.116], ["Si", 0.5, 0.1667, 0.116], ["Si", 0.6667, 0.5, 0.116], ["Si", 0.8333, 0.8333, 0.116], ["Si", 0.6667, 1.0, 0.116], ["Si", 0.8333, 0.3333, 0.116], ["Si", 0.0, 0.6667, 0.116], ["Si", 0.0, 0.1667, 0.116], ["C", 0.1667, 0.6667, 0.1305], ["C", 0.3333, 0.0, 0.1305], ["C", 0.1667, 0.1667, 0.1305], ["C", 0.3333, 0.5, 0.1305], ["C", 0.5, 0.8333, 0.1305], ["C", 0.5, 0.3333, 0.1305], ["C", 0.6667, 0.6667, 0.1305], ["C", 0.8333, 0.0, 0.1305], ["C", 0.6667, 0.1667, 0.1305], ["C", 0.8333, 0.5, 0.1305], ["C", 0.0, 0.8333, 0.1305], ["C", 0.0, 0.3333, 0.1305], ["Si", 0.1667, 0.6667, 0.174], ["Si", 0.3333, 0.0, 0.174], ["Si", 0.1667, 0.1667, 0.174], ["Si", 0.3333, 0.5, 0.174], ["Si", 0.5, 0.8333, 0.174], ["Si", 0.5, 0.3333, 0.174], ["Si", 0.6667, 0.6667, 0.174], ["Si", 0.8333, 0.0, 0.174], ["Si", 0.6667, 0.1667, 0.174], ["Si", 0.8333, 0.5, 0.174], ["Si", 0.0, 0.8333, 0.174], ["Si", 0.0, 0.3333, 0.174], ["C", 1.0, 0.5, 0.1884], ["C", 0.1667, 0.8333, 0.1884], ["C", 0.0, 0.0, 0.1884], ["C", 0.1667, 0.3333, 0.1884], ["C", 0.3333, 0.6667, 0.1884], ["C", 0.3333, 0.1667, 0.1884], ["C", 0.5, 0.5, 0.1884], ["C", 0.6667, 0.8333, 0.1884], ["C", 0.5, 1.0, 0.1884], ["C", 0.6667, 0.3333, 0.1884], ["C", 0.8333, 0.6667, 0.1884], ["C", 0.8333, 0.1667, 0.1884], ["Si", 1.0, 0.5, 0.232], ["Si", 0.1667, 0.8333, 0.232], ["Si", 0.0, 0.0, 0.232], ["Si", 0.1667, 0.3333, 0.232], ["Si", 0.3333, 0.6667, 0.232], ["Si", 0.3333, 0.1667, 0.232], ["Si", 0.5, 0.5, 0.232], ["Si", 0.6667, 0.8333, 0.232], ["Si", 0.5, 1.0, 0.232], ["Si", 0.6667, 0.3333, 0.232], ["Si", 0.8333, 0.6667, 0.232], ["Si", 0.8333, 0.1667, 0.232], ["C", 0.1667, 0.6667, 0.2465], ["C", 0.3333, 0.0, 0.2465], ["C", 0.1667, 0.1667, 0.2465], ["C", 0.3333, 0.5, 0.2465], ["C", 0.5, 0.8333, 0.2465], ["C", 0.5, 0.3333, 0.2465], ["C", 0.6667, 0.6667, 0.2465], ["C", 0.8333, 0.0, 0.2465], ["C", 0.6667, 0.1667, 0.2465], ["C", 0.8333, 0.5, 0.2465], ["C", 0.0, 0.8333, 0.2465], ["C", 0.0, 0.3333, 0.2465], ["H", 0.1667, 0.6667, 0.2712], ["H", 0.3333, 0.0, 0.2712], ["H", 0.1667, 0.1667, 0.2712], ["H", 0.3333, 0.5, 0.2712], ["H", 0.5, 0.8333, 0.2712], ["H", 0.5, 0.3333, 0.2712], ["H", 0.6667, 0.6667, 0.2712], ["H", 0.8333, 0.0, 0.2712], ["H", 0.6667, 0.1667, 0.2712], ["H", 0.8333, 0.5, 0.2712], ["H", 0.0, 0.8333, 0.2712], ["H", 0.0, 0.3333, 0.2712], ["O", 0.9008, 0.8478, 0.8473], ["Hf", 0.9376, 0.3205, 0.8631], ["O", 0.0143, 0.4911, 0.9612], ["Hf", 0.1397, 0.1247, 0.7604], ["O", 0.4816, 0.462, 0.9627], ["O", 0.8348, 0.5281, 0.7261], ["N", 0.1626, 0.1611, 0.9101], ["O", 0.0066, 0.989, 0.6676], ["O", 0.8265, 0.6686, 0.6681], ["O", 0.1839, 0.4967, 0.817], ["Be", 0.9675, 0.8128, 0.6818], ["O", 0.3007, 0.9989, 0.9142], ["N", 0.5264, 0.8915, 0.9067], ["O", 0.414, 0.5541, 0.7777], ["O", 0.7471, 0.2522, 0.8907], ["O", 0.3162, 0.1678, 0.669], ["Hf", 0.5451, 0.5501, 0.8782], ["O", 0.6801, 0.3429, 0.67], ["O", 0.1084, 0.9755, 0.7944], ["O", 0.3577, 0.2006, 0.7705], ["Hf", 0.1983, 0.464, 0.7665], ["Be", 0.2494, 0.4378, 0.8398], ["Hf", 0.2039, 0.5172, 0.93], ["O", 0.6414, 0.8442, 0.9604], ["Be", 0.78, 0.618, 0.9314], ["O", 0.1497, 0.8311, 0.852], ["Hf", 0.9794, 0.1331, 0.9327], ["Be", 0.5578, 0.6939, 0.7812], ["Hf", 0.8313, 0.3685, 0.9318], ["Be", 0.4591, 0.9322, 0.8321], ["Hf", 0.517, 0.7027, 0.703], ["N", 0.2068, 0.0772, 0.7194], ["Be", 0.1576, 0.0018, 0.9072], ["O", 0.3419, 0.1514, 0.9636], ["Be", 0.3319, 0.438, 0.6876], ["O", 0.7782, 0.1197, 0.7798], ["Be", 0.7277, 0.1247, 0.8133], ["O", 0.3575, 0.9307, 0.803], ["O", 0.8634, 0.6987, 0.9619], ["O", 0.3986, 0.7931, 0.7183], ["O", 0.8922, 0.1004, 0.8581], ["O", 0.5678, 0.8399, 0.7703], ["Hf", 0.6787, 0.5135, 0.7004], ["Hf", 0.9966, 0.5983, 0.7555], ["O", 0.1405, 0.3414, 0.8638], ["O", 0.1971, 0.661, 0.9045], ["O", 0.6805, 0.6676, 0.9167], ["O", 0.6152, 0.7409, 0.8613], ["Be", 0.976, 0.0141, 0.8538], ["N", 0.8255, 0.1556, 0.6734], ["O", 0.6232, 0.9852, 0.831], ["O", 0.344, 0.6756, 0.6672], ["O", 0.675, 0.6583, 0.7938], ["O", 0.0203, 0.8463, 0.91], ["Be", 0.1159, 0.9007, 0.7218], ["Be", 0.5338, 0.8966, 0.9435], ["O", 0.1662, 0.3231, 0.9611], ["Be", 0.7332, 0.5483, 0.7861], ["O", 0.0266, 0.5008, 0.6697], ["O", 0.5102, 0.0225, 0.6704], ["O", 0.6679, 0.8442, 0.6681], ["Be", 0.5083, 0.2452, 0.7545], ["Be", 0.8171, 0.8416, 0.7312], ["Hf", 0.608, 0.2826, 0.8608], ["O", 0.7647, 0.2662, 0.8324], ["O", 0.4388, 0.0426, 0.8576], ["Be", 0.1582, 0.0672, 0.6839], ["O", 0.3584, 0.4816, 0.909], ["Hf", 0.9323, 0.6764, 0.8751], ["O", 0.8194, 0.2623, 0.7271], ["Be", 0.764, 0.9896, 0.6873], ["Be", 0.7377, 0.9729, 0.7607], ["O", 0.1451, 0.0997, 0.8521], ["Be", 0.166, 0.2197, 0.8755], ["Hf", 0.4343, 0.3885, 0.7979], ["O", 0.9764, 0.413, 0.7742], ["O", 0.4048, 0.4625, 0.8407], ["Hf", 0.6787, 0.9352, 0.8732], ["O", 0.9964, 0.9892, 0.9626], ["N", 0.1316, 0.823, 0.6722], ["O", 0.1645, 0.8604, 0.9636], ["O", 0.166, 0.7978, 0.7347], ["O", 0.669, 0.673, 0.7246], ["O", 0.7317, 0.9413, 0.721], ["O", 0.7014, 0.5105, 0.8575], ["Be", 0.0144, 0.8341, 0.9469], ["O", 0.177, 0.3405, 0.6705], ["O", 0.6773, 0.3343, 0.9621], ["Hf", 0.3383, 0.8585, 0.8892], ["O", 0.0016, 0.5416, 0.8545], ["O", 0.8432, 0.1748, 0.9616], ["O", 0.2207, 0.6746, 0.7765], ["O", 0.1061, 0.5231, 0.724], ["O", 0.5004, 0.3305, 0.8963], ["O", 0.4648, 0.9753, 0.9628], ["Hf", 0.4036, 0.8795, 0.7601], ["Hf", 0.6363, 0.1726, 0.7018], ["N", 0.8535, 0.5443, 0.9118], ["O", 0.5211, 0.2917, 0.7166], ["Hf", 0.1999, 0.6983, 0.695], ["O", 0.9499, 0.8349, 0.717], ["O", 0.36, 0.771, 0.847], ["N", 0.9144, 0.6463, 0.7928], ["O", 0.8145, 0.9606, 0.9121], ["O", 0.8685, 0.9293, 0.765], ["O", 0.329, 0.6555, 0.9625], ["Hf", 0.2717, 0.0386, 0.8288], ["Be", 0.3225, 0.9955, 0.95], ["O", 0.5188, 0.0869, 0.7431], ["Hf", 0.1736, 0.6751, 0.8241], ["Hf", 0.0015, 0.3246, 0.7006], ["Be", 0.7072, 0.8154, 0.9297], ["O", 0.9992, 0.3322, 0.9121], ["O", 0.6121, 0.3971, 0.7754], ["Hf", 0.8907, 0.8169, 0.8017], ["Hf", 0.3659, 0.3087, 0.9305], ["Be", 0.8578, 0.2636, 0.7624], ["O", 0.3448, 0.5103, 0.7187], ["Be", 0.3628, 0.1854, 0.7044], ["N", 0.4974, 0.5149, 0.6727], ["O", 0.2082, 0.2978, 0.7894], ["O", 0.4468, 0.2463, 0.8293], ["O", 0.0777, 0.2621, 0.7369]]}, "definitions": "The barrier for holes is the channel's valence edge less the insulator's, and that for electrons is the insulator's conduction edge less the channel's. By our own rule, the glass's valence edge passes over one filled level for every 20 anions, which in oxides usually puts it 0.2 to 0.7 eV under the highest, and with nitrogen can put it further. Its conduction edge passes over up to as many empty levels that are spread over fewer than ten atoms.", "run_times": ["r²SCAN and HSE06 on the channel's crystal (8 atoms): 8 s on 16 vCPUs (Intel Xeon).", "melt, quench and vibrations of the glass with PET-MAD, 6 runs (117 atoms): 2,008 to 2,180 s each on 4 vCPUs (AMD EPYC, Intel Xeon).", "r²SCAN relaxation of the glass in the DFT code, 6 runs (117 atoms): 238 to 533 s each on 16 vCPUs (Intel Xeon).", "levels of the glass in the DFT code, once with HSE06 and twice with dielectric-dependent PBE0, 6 runs (117 atoms): 568 to 757 s each on 16 vCPUs (Intel Xeon).", "melt and quench of the insulator on the channel with PET-MAD, 10 runs (291 atoms): 993 to 1,577 s each on 16 vCPUs (AMD EPYC).", "r²SCAN relaxation of the stack in the DFT code, 10 runs (387 atoms): 249 to 673 s each on 16 vCPUs (Intel Xeon)."]}